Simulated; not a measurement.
{"formula": "BiAlTeCl4", "space_group": "I-4", "property": "band gap under pressure", "method": {"name": "r²SCAN+rVV10, from cells of slightly less and more volume with the shape and atoms relaxed, at 0 K", "program": "dft", "known_error": "In our tests of r²SCAN on nine mostly stiff crystals without moments, the gap's dE/d ln V was on average 1.0 eV from the measured one and its dE/dP 7 meV per GPa, though a soft crystal's error per GPa can be many times that."}, "notes": ["The remaining notes are on the crystal's structure and ground state.", "Without spin–orbit coupling, the gap in r²SCAN+rVV10 of a compound of Pb, Bi or Po can be far wider than the real one, as it is in PbTe and Bi₂Te₃.", "With spin–orbit coupling a gap in r²SCAN+rVV10 is usually too narrow, so it needn't be nearer the real one than the gap without."], "caution": "Some of these results are doubtful; see the notes after them.", "structure": {"cell": {"a": 12.208, "c": 11.465}, "sites": [["Bi", "8g", 0.0581, 0.1652, 0.1242], ["Al", "8g", 0.0728, 0.2997, 0.4576], ["Te", "8g", 0.0556, 0.1585, 0.8612], ["Cl", "8g", 0.0487, 0.1366, 0.3877], ["Cl", "8g", 0.0781, 0.6326, 0.5142], ["Cl", "8g", 0.112, 0.6477, 0.1848], ["Cl", "8g", 0.1845, 0.2947, 0.6028]], "relaxed_in": "r²SCAN+rVV10", "starting_structure": "a measured one from the Crystallography Open Database"}, "values": {"gap_slope_with_pressure_meV_per_GPa": -11.7, "gap_slope_with_log_volume_eV": 0.2, "least_direct_gap_slope_with_log_volume_eV": 0.3, "hydrostatic_bulk_modulus_GPa": 17.1}, "ground_state": {"method": "r²SCAN+rVV10", "program": "dft", "energy_above_hull_meV_per_atom": 10, "band_gap_eV": 2.4, "band_gap_with_spin_orbit_eV": 1.08, "magnetic_order": "none"}, "notes_on_the_results": {"notes": ["With 2% less and more volume (steps of 0.02 in ln V), and the shape and atoms relaxed, the pressure changes by +0.37 and −0.32 GPa, which is a bulk modulus of 17.1 GPa. Each 1% of volume changes a by 0.25% and c by 0.50%.", "The r²SCAN+rVV10 gap changes by −4 meV when squeezed and by +4 meV when stretched, so dE/d ln V is 0.20 eV and dE/dP is −11.7 meV per GPa.", "The least direct gap changes by −6 meV when squeezed and by +6 meV when stretched, so its dE/d ln V is 0.30 eV and its dE/dP is −17.8 meV per GPa.", "A slope of under 1 eV in the volume is within the method's error, so even its sign is unsure.", "Spin–orbit coupling more than halves the gap in r²SCAN+rVV10, so these values, which leave it out, may be far off."]}, "run_times": {"this_property": ["r²SCAN+rVV10 relaxation in a fixed cell, 7 runs (28 atoms, 45 k-points): from 16 s (1 step) to 54 s (6 steps) on 16 vCPUs (AMD EPYC), summing to 4.3 min.", "r²SCAN+rVV10 single point with band energies, 3 runs (28 atoms, 16 k-points): from 23 s (bands at 32 k-points) to 32 s (bands at 33 k-points) on 16 vCPUs (AMD EPYC), summing to 80 s.", "Together these used 90 vCPU-minutes."]}}